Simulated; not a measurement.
{"formula": "Sc2Zn3Ga", "space_group": "Pmm2", "property": "plasma frequency and Fermi velocity", "method": {"name": "r²SCAN", "program": "The DFT code and BoltzTraP2 26.3.1", "known_error": "In our tests on 28 metals, its plasma frequencies missed the measured ones by 13% in the median and were mostly too high, most of all in the magnets Fe and FeSn, at 1.7 and 2.6 times the measured."}, "notes": ["BoltzTraP2 interpolated the bands from 825 irreducible k-points. The sums over the Fermi surface are at 300 K, without spin–orbit coupling. The plasma frequency is Drude's, unscreened. All electrons are taken to have one mean free path λ, which isn't calculated. Correlations that make electrons heavier are left out.", "These are the figures of the magnetic order that is given, and can change much with that order."], "caution": "The crystal's structure or ground state is in some doubt; see the notes after the results.", "structure": {"cell": {"a": 3.216, "b": 4.297, "c": 7.455}, "sites": [["Sc", "1a", 0, 0, 0], ["Sc", "1b", 0, 0.5, 0.4999], ["Zn", "1c", 0.5, 0, 0.3372], ["Zn", "1c", 0.5, 0, 0.6681], ["Zn", "1d", 0.5, 0.5, 0.8298], ["Ga", "1d", 0.5, 0.5, 0.1651]], "relaxed_in": "r²SCAN", "starting_structure": "a calculated one from the Open Quantum Materials Database"}, "values": {"plasma_frequency_eV": 4.93, "rms_fermi_velocity_1e5_m_per_s": 5.65, "resistivity_times_mean_free_path_1e-16_ohm_m2": 12.0, "lowest_plasma_frequency_eV": 3.88, "highest_plasma_frequency_eV": 6.2, "resistivity_times_mean_free_path_along_best_axis_1e-16_ohm_m2": 8.39, "resistivity_times_mean_free_path_along_worst_axis_1e-16_ohm_m2": 18.3, "spin_polarisation_of_current_percent": -9}, "ground_state": {"method": "r²SCAN", "program": "dft", "energy_above_hull_meV_per_atom": 19, "magnetic_order": "ferromagnetic", "kind_of_order_is_decided_in_this_method": false}, "notes_on_the_results": {"notes": ["The plasma frequency is 6.20 eV along a, 4.42 along b and 3.88 along c, with a root mean square of 4.93.", "The resistivity times λ is 8.39 × 10⁻¹⁶ Ω m² along a, 13.3 along b and 18.3 along c, with a harmonic mean of 12.0.", "The mean plasma frequency is 3.33 eV for the majority spin and 3.64 eV for the minority spin, which add in squares. In these sums the two spins have 0.28 and 0.22 states per eV and atom, with root-mean-square velocities of 5.10 and 6.27 × 10⁵ m/s. With one relaxation time, the current's spin polarisation is 9%, in favour of the minority spin.", "The remaining notes are on the crystal's structure and ground state.", "The magnetic order is undecided, since a rougher run with opposed spins, which are slight within the atomic spheres, ended near or below parallel spins and wasn't followed up. DFT often gives a metal weak moments that the real one lacks, so this one's may not be real."]}, "run_times": {"this_property": ["r²SCAN single point with band energies, 5 runs (6 atoms, 880 k-points, spin-polarised): from 27 s (bands at 320 k-points) to 38 s (bands at 825 k-points) on 16 vCPUs (AMD EPYC), summing to 2.6 min.", "BoltzTraP2, band interpolation and Boltzmann transport, 3 runs (6 atoms): from 12 s (10 bands, 135 irreducible k-points) to 14 s (11 bands, 336 irreducible k-points) on 4 vCPUs (AMD EPYC), summing to 38 s.", "Together these used 44 vCPU-minutes."]}}